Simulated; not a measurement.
{"formula": "Co3B7O13I", "space_group": "R3c", "property": "refractive index and optical absorption", "method": {"name": "r²SCAN+U by independent particles, moved to HSE06's gap, without excitons, local fields, phonons or spin–orbit coupling", "program": "dft", "known_error": "We have no test on magnets, and in our tests on 54 other crystals with direct gaps over 1.2 eV, it missed the refractive index measured below the gap by 3% on average."}, "notes": ["In a magnet one shift for all transitions is crude, and those within an ion's own shell, which colour many such crystals, are missing. If p, d or f levels of I form a band edge, spin–orbit coupling mixes them, which can brighten a weak or forbidden transition, though not one that parity forbids.", "Spin–orbit coupling, which is left out, narrows the band gap by an estimated 0.14 eV, and may move the onsets by as much.", "The onsets share the error of HSE06's gap. In our tests on 44 magnetic insulators of 3d metals, HSE06 missed the measured gap, mostly an edge of absorption, by 0.7 eV on average, and was usually too wide.", "The remaining notes are on the crystal's structure and ground state.", "In our tests on oxides, the gap in r²SCAN with a U missed measured ones by 0.5 eV on average, and was about as often too wide as too narrow.", "With spin–orbit coupling a gap in r²SCAN+U is usually too narrow, so it needn't be nearer the real one than the gap without.", "r²SCAN+U can choose the wrong magnetic order, or give one to a crystal that really has none.", "With a U, an order of the d orbitals can distort a crystal far more than it really does."], "caution": "Some of these results are doubtful; see the notes after them.", "structure": {"cell": {"a": 8.583, "c": 21.198}, "sites": [["Co", "18b", 0.0236, 0.5106, 0], ["B", "6a", 0, 0, 0.1014], ["B", "18b", 0.0026, 0.501, 0.2528], ["B", "18b", 0.1015, 0.2042, 0.4754], ["O", "6a", 0, 0, 0.4932], ["O", "18b", 0.0008, 0.1601, 0.6059], ["O", "18b", 0.0225, 0.2188, 0.9163], ["O", "18b", 0.0248, 0.4378, 0.6915], ["O", "18b", 0.0728, 0.3761, 0.134], ["I", "6a", 0, 0, 0.2573]], "relaxed_in": "r²SCAN+U (U = 2.3 eV on Co)", "starting_structure": "a measured one from the Crystallography Open Database"}, "values": {"refractive_index_at_long_wavelengths": 1.86, "electronic_permittivity": 3.45, "refractive_index_at_589_nm": 1.89, "birefringence_at_long_wavelengths": 0.005, "birefringence_at_589_nm": 0.005, "abbe_number": 37, "onset_of_direct_absorption_at_1_per_μm_eV": 4.52, "onset_above_band_gap_eV": 0.04, "onset_of_direct_absorption_at_10_per_μm_eV": 4.67, "direct_absorption_at_589_nm_per_μm": 0, "efficiency_of_an_ideal_solar_cell_0.5_μm_thick_by_direct_absorption_percent": 0.0}, "ground_state": {"method": "r²SCAN+U", "program": "dft", "energy_above_hull_meV_per_atom": 0, "magnetic_order": "antiferromagnetic"}, "notes_on_the_results": {"notes": ["Every transition is moved up by 0.98 eV, which makes the least direct gap 4.48 eV, as in HSE06. That is also its band gap.", "The transition across r²SCAN+U's least direct gap, at Γ, is forbidden or nearly so: its Kane energy 2|p|²/m is under 0.01 eV. No transition at that point up to 3.0 eV higher has a mean Kane energy of 1 eV.", "The polarisations' onsets lie close together: their spread, from where one reaches 1 per μm to where all do, is 0.01 eV.", "Up to 11 eV, the mean ε₂, smoothed by 0.1 eV, has peaks of 2.2 at 5.1 eV and 3.6 at 8.7 eV.", "The order of its spins splits polarisations that the given structure makes alike, so the spread of the onsets is unsure, and the birefringence may owe something to that order.", "The remaining notes are on the crystal's structure and ground state.", "The crystal's relaxation began in space group F-43c with 48 atoms in the primitive cell, and didn't keep that symmetry.", "The ground state's band edges weren't searched for again with spin–orbit coupling, so its gap with that may be too wide."]}, "run_times": {"this_property": ["HSE06 single point with band energies (48 atoms, 16 k-points, bands at 7 k-points, spin-polarised): 3.8 min on 16 vCPUs (AMD EPYC).", "r²SCAN+U single point with independent-particle optics (48 atoms, 108 k-points, 309 bands, k·p interpolation between the k-points, spin-polarised): 9.6 min on 16 vCPUs (AMD EPYC).", "r²SCAN+U single point with independent-particle optics (48 atoms, 108 k-points, 1 k-point for the optics, 102 empty bands, spin-polarised): 12 min on 16 vCPUs (AMD EPYC).", "Together these used 6.7 vCPU-hours."]}}